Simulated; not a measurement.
{"formula": "SrIr3Sn2", "space_group": "P6/mmm", "property": "relaxed structure and formation energy", "method": {"name": "r²SCAN", "program": "our DFT code", "known_error": "On alloys and other crystals with few anions or none in our tests, it missed measured formation enthalpies by 0.05 eV per atom and volumes by 1.5% on average. Its competing phases and elements may have used any of our builds. Put on one zero, their energies agreed within 0.13 meV per atom in nine of ten, but about one magnetic run in fifty ended in another state."}, "notes": ["A learned potential took the relaxation's first steps, and DFT finished it. No distortion of lower symmetry was looked for, except any that an order of spins or orbitals brings, so the crystal may be unstable against one.", "The values with spin–orbit coupling rest on a further run, with no atom moved. All the others leave it out. In our tests on six compounds, our DFT code and VASP differed by 0.01 eV per atom on average in the coupling's effect on the formation energy.", "The hull is built from a list of measured and predicted phases of these elements, in the same method. Most of those were relaxed by a learned potential and then loosely by DFT, which in a few left the potential's cell as it was.", "In our tests the cohesive energies of 22 transition metals missed by 0.4 eV per atom on average, and a compound carries its elements' errors in proportion.", "The states at the Fermi level are averaged over about 0.1 eV.", "The formation energy is relative to fcc Sr (ferromagnetic in r²SCAN, unlike the real metal; the moments lower that metal by about 8 meV per Sr atom), fcc Ir and grey Sn.", "Our list of phases has no other structure of this formula, so none was compared.", "r²SCAN puts grey tin, the reference for Sn, about 0.1 eV per atom too far below white tin, the metal (against the real difference in Mehl et al., arXiv:2010.07168). So a metal's formation energy can be about 0.1 eV too high for each Sn atom, as our fit to measured intermetallics also finds, with a wide scatter. That changes its energy above the hull only where elemental Sn is a competing phase."], "structure": {"cell": {"a": 5.868, "c": 4.092}, "sites": [["Sr", "1a", 0, 0, 0], ["Ir", "3g", 0.5, 0, 0.5], ["Sn", "2c", "1/3", "2/3", 0]], "relaxed_in": "r²SCAN", "before_relaxation": {"source": "a calculated one from the Alexandria database", "space_group": "P6/mmm", "cell": {"a": 5.909, "c": 4.133}, "sites": [["Sr", "1a", 0, 0, 0], ["Ir", "3g", 0.5, 0, 0.5], ["Sn", "2c", "1/3", "2/3", 0]]}}, "values": {"formation_energy_eV_per_atom": -0.347, "energy_above_hull_meV_per_atom": 89, "cohesive_energy_eV_per_atom": 5.3, "band_gap_eV": 0.0, "states_at_fermi_level_per_eV_per_atom": 0.4, "unenhanced_sommerfeld_coefficient_mJ_per_K2_per_mol_of_atoms": 0.93, "density_g_per_cm3": 12.27, "volume_Å3_per_atom": 20.34, "magnetic_order": "none", "formation_energy_with_spin_orbit_eV_per_atom": -0.324, "band_gap_with_spin_orbit_eV": 0.0, "states_at_fermi_level_with_spin_orbit_per_eV_per_atom": 0.41, "dimensions_of_bonding": 3, "is_polar": false, "nearest_neighbours_Å": {"Ir–Sn": 2.66, "Sr–Sn": 3.39}, "neighbours": {"Sr": "6 Sn at 3.39 Å, 12 Ir at 3.58 Å and 2 Sr at 4.09 Å", "Ir": "4 Sn at 2.66 Å, 4 Ir at 2.93 Å and 4 Sr at 3.58 Å", "Sn": "6 Ir at 2.66 Å, 3 Sr at 3.39 Å and 3 Sn at 3.39 Å"}, "lowest_mixture_of_other_formulas": [{"formula": "SrIr2Sn2", "space_group": "P4/nmm", "share_of_atoms": 0.833, "formation_energy_eV_per_atom": -0.524, "structure_is_from": "OQMD"}, {"formula": "Ir", "share_of_atoms": 0.167}], "energy_above_that_mixture_meV_per_atom": 89}, "notes_on_the_results": {"notes": ["No lower state came from starting with parallel spins."]}, "run_times": {"relaxation_and_ground_state": ["The learned potential PET-MAD, first guess at the structure, which DFT may not use (6 atoms): 12 s on 4 vCPUs (AMD EPYC).", "Our DFT code, r²SCAN single point, 5 runs (6 atoms): from 6 s (324 k-points, light settings) to 15 s (324 k-points, spin-polarised, light settings) on 4 vCPUs (Intel Xeon), summing to 47 s.", "Our DFT code, r²SCAN relaxation (6 atoms, 441 k-points, 4 steps): 10 s on 4 vCPUs (Intel Xeon).", "Our DFT code, r²SCAN relaxation (6 atoms, 972 k-points, 4 steps): 9 s on 16 vCPUs (AMD EPYC).", "Our DFT code, r²SCAN single point with band energies (6 atoms, 490 k-points, bands at 164 k-points): 11 s on 4 vCPUs (Intel Xeon).", "Our DFT code, r²SCAN single point with density of states (6 atoms, 175 k-points, 1,400-point k-mesh for the density of states): 8 s on 4 vCPUs (Intel Xeon).", "Our DFT code, r²SCAN+SOC single point with density of states (6 atoms, 175 k-points, 1,400-point k-mesh for the density of states): 14 s on 16 vCPUs (AMD EPYC).", "Together these used 12 vCPU-minutes."]}}